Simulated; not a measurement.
{"formula": "Na2Dy2B2TeO10", "space_group": "P2_1/c", "property": "band gap under pressure", "method": {"name": "r²SCAN, from cells of slightly less and more volume with the shape and atoms relaxed, at 0 K", "program": "our DFT code", "known_error": "In our tests of r²SCAN on nine mostly stiff crystals without moments, the gap's dE/d ln V was on average 1.0 eV from the measured one and its dE/dP 7 meV per GPa, though a soft crystal's error per GPa can be many times that; none of those tests used our PAW files with 4f in the core."}, "notes": ["With 4f held in the core, the band edges are those of the other electrons, and the real crystal may have a 4f level between them.", "The slopes leave out spin–orbit coupling, which can change them.", "The remaining notes are on the crystal's structure and ground state.", "Dy is calculated as trivalent, with its 4f electrons held in the core, so their moment and levels are left out. Its PAW file is pslibrary's, regenerated with an added f projector that was set by agreement with VASP.", "The gap in r²SCAN is usually too narrow, but the 4f levels that are left out, above all Pr's and Tb's, can really lie inside a wide gap, and make the real one narrower still.", "The ground state's values with spin–orbit coupling are our DFT code's without it, plus the changes that VASP finds in r²SCAN, since our DFT code can't add it with our PAW files that hold 4f electrons in the core."], "structure": {"cell": {"a": 6.29, "b": 9.949, "c": 6.735, "beta": 103.93}, "sites": [["Na", "4e", 0.412, 0.11, 0.832], ["Dy", "4e", 0.1261, 0.6672, 0.0224], ["B", "4e", 0.337, 0.0997, 0.3708], ["Te", "2a", 0, 0, 0], ["O", "4e", 0.0089, 0.1493, 0.8235], ["O", "4e", 0.1589, 0.6162, 0.3636], ["O", "4e", 0.2005, 0.0605, 0.4903], ["O", "4e", 0.2914, 0.0591, 0.1631], ["O", "4e", 0.4825, 0.6745, 0.0587]], "relaxed_in": "r²SCAN", "starting_structure": "a calculated one from the Materials Project"}, "values": {"gap_slope_with_pressure_meV_per_GPa": 36.8, "gap_slope_with_log_volume_eV": -3.97, "least_direct_gap_slope_with_log_volume_eV": -3.31, "hydrostatic_bulk_modulus_GPa": 108}, "ground_state": {"method": "r²SCAN", "program": "our DFT code", "energy_above_hull_meV_per_atom": 0, "band_gap_eV": 3.88, "band_gap_with_spin_orbit_eV": 3.88, "magnetic_order_without_4f_moments": "none"}, "notes_on_the_results": {"notes": ["With 2% less and more volume (steps of 0.02 in ln V), and the shape and atoms relaxed, the pressure changes by +2.21 and −2.10 GPa, which is a bulk modulus of 108 GPa. Each 1% of volume changes a by 0.38%, b by 0.23% and c by 0.31%, and the angles too.", "The r²SCAN gap changes by +77 meV when squeezed and by −82 meV when stretched, so dE/d ln V is −3.97 eV and dE/dP is 36.8 meV per GPa.", "The least direct gap changes by +62 meV when squeezed and by −70 meV when stretched, so its dE/d ln V is −3.31 eV and its dE/dP is 30.7 meV per GPa."]}, "run_times": {"this_property": ["Our DFT code, r²SCAN relaxation in a fixed cell, 9 runs (34 atoms, 96 k-points): from 55 s (4 steps) to 2.0 min (6 steps) on 16 vCPUs (Intel Xeon), summing to 12 min.", "Our DFT code, r²SCAN single point with band energies, 3 runs (34 atoms, 24 k-points, bands at 35 k-points): 17 to 25 s each on 16 vCPUs (Intel Xeon), summing to 61 s.", "Together these used 3.5 vCPU-hours."]}}